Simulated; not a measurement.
{"formula": "Zr4GaC2As", "space_group": "P-6m2", "property": "plasma frequency and Fermi velocity", "method": {"name": "r²SCAN", "program": "The DFT code and BoltzTraP2 26.3.1", "known_error": "In our tests on 28 metals, its plasma frequencies missed the measured ones by 13% in the median and were mostly too high, most of all in the magnets Fe and FeSn, at 1.7 and 2.6 times the measured."}, "notes": ["BoltzTraP2 interpolated the bands from 120 irreducible k-points. The sums over the Fermi surface are at 300 K, without spin–orbit coupling. The plasma frequency is Drude's, unscreened. All electrons are taken to have one mean free path λ, which isn't calculated. Correlations that make electrons heavier are left out."], "values": {"plasma_frequency_eV": 3.99, "rms_fermi_velocity_1e5_m_per_s": 4.88, "resistivity_times_mean_free_path_1e-16_ohm_m2": 15.7, "lowest_plasma_frequency_eV": 2.07, "highest_plasma_frequency_eV": 4.66, "resistivity_times_mean_free_path_along_best_axis_1e-16_ohm_m2": 11.5, "resistivity_times_mean_free_path_along_worst_axis_1e-16_ohm_m2": 56.5}, "structure": {"cell": {"a": 3.409, "c": 13.316}, "sites": [["Zr", "2g", 0, 0, 0.3559], ["Zr", "2h", "1/3", "2/3", 0.1664], ["Ga", "1a", 0, 0, 0], ["C", "2i", "2/3", "1/3", 0.2601], ["As", "1d", "1/3", "2/3", 0.5]], "relaxed_in": "r²SCAN", "starting_structure": "a calculated one from the Open Quantum Materials Database"}, "ground_state": {"method": "r²SCAN", "program": "dft", "energy_above_hull_meV_per_atom": 51, "magnetic_order": "none"}, "notes_on_the_results": {"notes": ["The plasma frequency is 4.66 eV in the ab plane and 2.07 along c, with a root mean square of 3.99. On their own k-mesh, these sums have 0.43 states per eV and atom at the Fermi level.", "The resistivity times λ is 11.5 × 10⁻¹⁶ Ω m² in the ab plane and 56.5 along c, with a harmonic mean of 15.7."]}, "run_times": {"this_property": ["r²SCAN single point with band energies, 2 runs (8 atoms, 432 k-points): 16 s (bands at 72 k-points) and 17 s (bands at 120 k-points) on 4 vCPUs (AMD EPYC).", "r²SCAN single point with band energies (8 atoms, 432 k-points, bands at 320 k-points): 15 s on 16 vCPUs (AMD EPYC).", "BoltzTraP2, band interpolation and Boltzmann transport, 2 runs (8 atoms, 5 bands): 4 s (72 irreducible k-points) and 4 s (120 irreducible k-points) on 4 vCPUs (AMD EPYC).", "Together these used 6.7 vCPU-minutes."]}}